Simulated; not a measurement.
{"formula": "FeF3", "space_group": "Pm-3m", "property": "surface energy and band edges", "of": {"face": "(1 0 0)", "termination": "half a plane of F, with FeF2 at 1.93 Å beneath it as cut"}, "method": {"name": "r²SCAN+U (U = 2.5 eV on Fe) on a slab, with HSE06 for the band edges that are marked so", "program": "dft", "known_error": "Magnets with a gap are untested, and on ten faces of other crystals ionisation energies were on average 0.8 eV too low in r²SCAN and 0.4 eV off in HSE06, and up to 1.7 and 1.1 too low. No slab in those tests had a U."}, "notes": ["The slab was started in the crystal's magnetic order, and no other was tried at the face.", "The band edges are the crystal's own, and leave out the face's states in the gap.", "The moments are sizes, for each element's outermost atoms, however deep those lie. Each is within a sphere whose radius is about 0.4 of its atom's shortest bond, so a change in that bond at the face changes the value by that alone.", "The cut leaves half of one plane on each side, and a face that ends in a whole plane can have very different values.", "The cut breaks 6.7 Fe–F (1.93 Å) bonds per nm², for the two new faces together.", "With a U, the d or f electrons at a face may have several states, and no other was sought.", "The slab is bare and stoichiometric. A learned potential (PET-OMat) chose its cut and starting positions, from which r²SCAN+U relaxed it, with its middle held. A reconstruction may have been missed.", "The remaining notes are on the crystal's structure and ground state.", "In our tests on five chlorides and bromides, the gap in r²SCAN with a U was up to 1.5 eV too narrow. We have tested no fluoride, whose gap may be several eV too narrow.", "r²SCAN+U can choose the wrong magnetic order, or give one to a crystal that really has none."], "caution": "Some of these results are doubtful; see the notes after them.", "structure": {"cell": {"a": 3.855}, "sites": [["Fe", "1a", 0, 0, 0], ["F", "3d", 0.5, 0, 0]], "relaxed_in": "r²SCAN+U (U = 2.5 eV on Fe)", "starting_structure": "a calculated one from the Materials Cloud three-dimensional crystals database, as copied in the data set Massive Atomic Diversity", "slab": {"atoms": 40, "thickness_A": 19.3, "surface_cell": {"a": 5.45, "b": 5.45, "gamma": 90.0}}}, "values": {"surface_energy_J_per_m2": 0.66, "ionisation_energy_eV": 10.83, "electron_affinity_eV": 6.53, "ionisation_energy_hse06_eV": 11.78, "electron_affinity_hse06_eV": 6.2, "gap_at_face_eV": 2.92, "filled_surface_states_above_valence_top_eV": 1.22, "empty_surface_states_below_conduction_bottom_eV": 0.16, "tensile_surface_stress_averaged_over_directions_N_per_m": 0.5, "outer_atoms_move_out_from_slab_middle_A": {"F": 0.03}, "moment_within_spheres_of_topmost_atoms_μB": {"Fe": 3.92}, "their_moment_within_spheres_in_the_crystal_μB": {"Fe": 4.08}}, "ground_state": {"method": "r²SCAN+U", "program": "dft", "energy_above_hull_meV_per_atom": 9, "magnetic_order": "antiferromagnetic"}, "notes_on_the_results": {"notes": ["The surface stress isn't converged with thickness: a thinner slab gives 0.3 N/m.", "The remaining notes are on the crystal's structure and ground state.", "The crystal lies 9 meV per atom above another structure of this formula, a measured one (COD 1000476) in space group R-3c."]}, "run_times": {"this_property": ["The learned potential PET-OMat, first guess at the structure, which DFT may not use (8 atoms): 8 s on 4 vCPUs (AMD EPYC).", "The learned potential PET-OMat, screening and relaxations of candidate slabs, 3 runs (at most 96 atoms): from 78 s (1 face) to 5.0 min (7 faces) on 16 vCPUs (AMD EPYC), summing to 8.1 min.", "r²SCAN+U relaxation in a fixed cell, 6 runs (spin-polarised, cell with vacuum): from 16 s (24 atoms, 9 k-points, 5 steps) to 4.5 min (80 atoms, 6 k-points, 10 steps) on 16 vCPUs (Intel Xeon), summing to 9.6 min.", "r²SCAN+U single point, 6 runs (spin-polarised, cell with vacuum): from 15 s (48 atoms, 6 k-points) to 1.8 min (80 atoms, 12 k-points) on 16 vCPUs, summing to 5.0 min.", "r²SCAN+U single point, 6 runs (spin-polarised): from 19 s (8 atoms, 112 k-points) to 2.3 min (32 atoms, 6 k-points, cell with vacuum) on 4 vCPUs (Intel Xeon), summing to 6.0 min.", "r²SCAN+U single point with band energies, 3 runs (spin-polarised, cell with vacuum): from 72 s (40 atoms, 16 k-points, bands at 17 k-points) to 4.6 min (80 atoms, 12 k-points, bands at 22 k-points) on 16 vCPUs (Intel Xeon), summing to 8.1 min.", "r²SCAN+U single point with band energies (8 atoms, 4×4×4 k-mesh, bands at 1 k-point, spin-polarised): 10 s on 4 vCPUs (Intel Xeon).", "HSE06 single point (8 atoms, 4×4×4 k-mesh, spin-polarised): 8 s on 16 vCPUs (AMD EPYC).", "HSE06 single point, 3 runs (spin-polarised, cell with vacuum): from 36 s (24 atoms, 9 k-points) to 3.3 min (32 atoms, 6 k-points) on 16 vCPUs, summing to 5.9 min.", "Together these used 10 vCPU-hours.", "These runs were for 3 cuts of its faces together."]}}